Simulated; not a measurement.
{"formula": "Tm2CrS4", "space_group": "Pca2_1", "property": "orbital make-up of the electronic states", "method": {"name": "r²SCAN, with Löwdin's projections of the states", "program": "our DFT code", "known_error": "In our tests on 61 crystals, our DFT code and VASP agreed within 0.05 eV on a centre and 1 point on a share nine times in ten, but another choice of orbitals often changes a share by 10 to 60% of itself, and typically moves a centre by 0.1 eV, or by 0.3 for an early metal's d and 0.7 for a metal's p."}, "notes": ["Our DFT code projects the states on free atoms' orbitals, made orthogonal by Löwdin's method, and our own script averages over energy, so counts and shares are approximate.", "A shell's centre is the mean energy of the middle 80% of its filled states, over all its element's atoms, and its marks are the means around their 10% and 90% points. Its count includes its share of the bonds, so a formally empty shell has one too.", "Energies are from the valence-band top, and states are counted down to −17 eV. A shell may have gaps between its marks, so its centre is a mean and needn't be a level. Weight in a distant band can pull a mark far out, and the centre too.", "The shares of the highest filled and the lowest empty state are means over any states that are degenerate with them. Those within 0.3 eV can differ, since a flatter band nearby can outweigh that state.", "The rest of the states lies in shells that aren't named, such as most elements' outer s, or in no orbital, as between the atoms. Most metals' empty p shells aren't projected on, so their neighbours' counts and shares take in part of that weight.", "The d shell of Tm is wide enough to take in part of the neighbours' states, so its weight in the filled states can be too high.", "The remaining notes are on the crystal's structure and ground state.", "Tm is calculated as trivalent, with its 4f electrons held in the core, so their moment and levels are left out. Its PAW file is pslibrary's, regenerated with an added f projector that was set by agreement with VASP.", "Tm's empty 4f level may really lie below the conduction band, and narrow the gap.", "r²SCAN can choose the wrong magnetic order, or give one to a crystal that really has none.", "r²SCAN puts the magnetic metals Cr, Fe and Co too low in energy beside many of their compounds, so this crystal's energy above the hull may be too high."], "caution": "The crystal's structure or ground state is in some doubt; see the notes after the results.", "structure": {"cell": {"a": 12.441, "b": 7.416, "c": 12.443}, "sites": [["Tm", "4a", 0.1075, 0.1137, 0], ["Tm", "4a", 0.1287, 0.6151, 0.361], ["Tm", "4a", 0.1347, 0.3655, 0.6934], ["Tm", "4a", 0.1341, 0.8654, 0.6967], ["Cr", "4a", 0.1098, 0.6155, 0.9935], ["Cr", "4a", 0.1272, 0.1171, 0.3635], ["S", "4a", 0.009, 0.1174, 0.8083], ["S", "4a", 0.0259, 0.6177, 0.817], ["S", "4a", 0.0294, 0.6161, 0.5552], ["S", "4a", 0.0505, 0.1174, 0.5479], ["S", "4a", 0.2099, 0.1145, 0.1866], ["S", "4a", 0.2119, 0.6162, 0.1646], ["S", "4a", 0.2256, 0.8557, 0.9143], ["S", "4a", 0.2382, 0.3521, 0.9085]], "relaxed_in": "r²SCAN", "starting_structure": "a calculated one from the Materials Project"}, "values": {"filled_shells": {"Tm 5d": {"electrons_per_atom": 1.8, "centre_eV": null, "lower_mark_eV": null, "upper_mark_eV": -2.6}, "Cr 3d": {"electrons_per_atom": 4.7, "centre_eV": -2.13, "lower_mark_eV": -4.8, "upper_mark_eV": -0.6}, "S 3p": {"electrons_per_atom": 4.8, "centre_eV": -3.93, "lower_mark_eV": -5.6, "upper_mark_eV": -2.3}}, "shares_within_0.3_eV_of_the_valence_band_top_percent": {"Cr 3d": 64, "S 3p": 21, "Tm 5d": 5, "the rest": 10}, "shares_within_0.3_eV_of_the_conduction_band_bottom_percent": {"Tm 5d": 60, "Cr 3d": 23, "S 3p": 8, "the rest": 8}, "shares_of_the_highest_filled_state_percent": {"Cr 3d": 61, "S 3p": 23, "Tm 5d": 6, "the rest": 11}, "shares_of_the_lowest_empty_state_percent": {"Tm 5d": 66, "Cr 3d": 20, "S 3p": 5, "the rest": 9}}, "ground_state": {"method": "r²SCAN", "program": "our DFT code", "energy_above_hull_meV_per_atom": 25, "magnetic_order_without_4f_moments": "antiferromagnetic"}, "notes_on_the_results": {"notes": ["Part of Tm 5d lies far down, among the s bands, which pull its lower mark down to −13.6 eV, and can pull its centre too, which comes out at −5.44 eV, so neither is given as a value.", "The remaining notes are on the crystal's structure and ground state.", "Calculated moments can open a gap as narrow as this crystal's in one that is really a metal, as r²SCAN's do in TaSe₂, though a real gap may also be wider."]}, "run_times": {"this_property": ["Our DFT code, r²SCAN single point with density of states (56 atoms, 36 k-points, 200-point k-mesh for the density of states, spin-polarised): 28 min on 16 vCPUs (AMD EPYC)."]}}